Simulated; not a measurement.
{"material": "Ru(0001) on MgF₂(100) (rutile structure)", "family": "metal films on oxides and halides", "design": {"metal": "Ru(0001)", "substrate": "MgF2(100)"}, "interface": "Ru(0001) on MgF₂(100) (rutile structure)", "metal_structure": "hcp", "model": "A clean film on a clean face, at 0 K. It is strained to a common cell with at least six of its atoms to a layer, and never to a smaller one or a multiple of that, even where the two lattices match, so it usually meets the face at many different sites. The work of adhesion is the work to part them, or twice the metal's surface energy if that is less. The contact angle follows from it by the Young–Dupré equation.", "method": "r²SCAN+rVV10 with PAW at 450 eV, in the DFT code. The learned potential PET-MAD searched for the face's reconstruction and the film's placing, and DFT relaxed the lowest that it found, with the ceramic's lower half held and the film's outer layers rigid. There is no dipole correction. Each material's crystal and surface energy, and an insulator's band edges, were calculated once beforehand, and aren't among this design's timed runs.", "check_against_measurements": {"summary": "The work of adhesion was compared with published wetting, mostly read at second hand (Harding 1970, Ogino 1973, Li 1992, Gladkikh 2015, and others). Nearly all is of liquid drops, whose works were divided by 0.78, the median ratio of the liquids' measured tensions to the calculated surface energies. On 46 pairs, changes were 0.73 J/m² off, against 0.84 for predicting none, but changes of substrate alone were no better than predicting none, and Fe, Co and Ni on silica came out about 1 J/m² too low. So the least change is supported only for a change of metal. A single contact angle, fitted to all pairs, does better, at 0.60. Pairs that reacted in the laboratory were left out, though some are allowed here, such as Ti on MgO. The angle was not scored, and the height and the barrier are unchecked. Three pairs that were found later, on Y₂O₃ and BaTiO₃, were missed by 0.4 to 0.6 J/m², and leave those figures nearly as they are. Only 16 of the listed crystals were compared, so the rest are unchecked, as are films of Sb, Bi and compounds.", "properties": {"work of adhesion": {"bar": "missed, with an error in a change of 0.73 J/m² where at most 0.45 was allowed, and 73% of signs right where 80% were needed", "least_change_taken_as_resolved": "0.8 J/m²"}}, "failed": {"a work of adhesion's change between two substrates": "an error in a change of 0.68 J/m², against a bar of 0.45 and 0.60 for predicting no change"}}, "work_of_adhesion_J_per_m2": 0.5, "work_to_part_J_per_m2": 0.5, "work_to_part_before_sides_relax_J_per_m2": 0.63, "work_to_part_by_PET_MAD_J_per_m2": 0.1, "given_back_as_sides_relax_J_per_m2": {"film": 0.01, "ceramic": 0.12}, "contact_angle_degrees": 148, "metal_surface_energy_J_per_m2": 3.24, "ceramic_surface_energy_mean_of_both_faces_J_per_m2": 1.01, "first_layer_above_highest_ceramic_atom_angstrom": 2.37, "first_layer_to_nearest_ceramic_atom": {"Ru–F": {"least_angstrom": 2.33, "mean_angstrom": 2.97, "film_atoms": 14, "film_atoms_near_the_least": 6, "near_means_within_angstrom": 0.35}, "Ru–Mg": {"least_angstrom": 3.35, "mean_angstrom": 3.5, "film_atoms": 14, "film_atoms_near_the_least": 13, "near_means_within_angstrom": 0.35}}, "in_the_top_angstrom_of_a_cell_of_the_bare_face": "1 F and 1 Mg", "area_angstrom2": 83.9, "film_principal_strains": [-0.0139, -0.0339], "angle_as_laid_between_film_shortest_in_plane_bond_and_face_shortest_repeat_degrees": 0.0, "k_mesh": [6, 2, 1], "electron_barrier_with_HSE06_edges_eV": 3.23, "ceramic_HSE06_gap_on_its_mesh_eV": 9.54, "barrier_range_over_the_middle_atoms_eV": 0.19, "barrier_definition": "The bulk's HSE06 conduction edge, lined up on the electrostatic potential at the slab's middle atoms, less the slab's r²SCAN+rVV10 Fermi level. The range is the span of those atoms' line-ups. That span is between single sites of a thin, relaxed slab, and isn't the mean's error. In 173 test designs the innermost atoms alone moved the mean by at most about 0.25 eV.", "bulk_HSE06_and_r2SCAN_edges_seconds_on_16_CPUs": 7, "structure_relaxed_by_PET_MAD": {"cell_angstrom": [[-4.604, 0.0, 0.0], [0.0, -18.229, 0.0], [0.0, 0.0, 28.533]], "elements": ["F", "F", "F", "F", "F", "F", "Mg", "Mg", "Mg", "Mg", "Mg", "Mg", "F", "F", "F", "F", "F", "F", "F", "F", "F", "F", "F", "F", "Mg", "Mg", "Mg", "Mg", "Mg", "Mg", "F", "F", "F", "F", "F", "F", "F", "F", "F", "F", "F", "F", "Mg", "Mg", "Mg", "Mg", "Mg", "Mg", "F", "F", "F", "F", "F", "F", "F", "F", "F", "F", "F", "F", "Mg", "Mg", "Mg", "Mg", "Mg", "Mg", "F", "F", "F", "F", "F", "F", "Ru", "Ru", "Ru", "Ru", "Ru", "Ru", "Ru", "Ru", "Ru", "Ru", "Ru", "Ru", "Ru", "Ru", "Ru", "Ru", "Ru", "Ru", "Ru", "Ru", "Ru", "Ru", "Ru", "Ru", "Ru", "Ru", "Ru", "Ru", "Ru", "Ru", "Ru", "Ru", "Ru", "Ru", "Ru", "Ru", "Ru", "Ru", "Ru", "Ru", "Ru", "Ru", "Ru", "Ru", "Ru", "Ru", "Ru", "Ru", "Ru", "Ru", "Ru", "Ru", "Ru", "Ru", "Ru", "Ru"], "positions_angstrom": [[-2.977, -15.194, 5.5], [-2.977, -12.156, 5.5], [-2.977, -9.118, 5.5], [-2.977, -6.079, 5.5], [-2.977, -3.041, 5.5], [-2.977, -0.003, 5.5], [-2.367, -13.675, 6.459], [-2.367, -10.637, 6.459], [-2.367, -7.598, 6.459], [-2.367, -4.56, 6.459], [-2.367, -1.522, 6.459], [-2.367, -16.713, 6.459], [-1.298, -15.193, 7.314], [-1.298, -12.155, 7.314], [-1.298, -9.117, 7.314], [-1.298, -6.078, 7.314], [-1.298, -3.04, 7.314], [-1.298, -0.002, 7.314], [-3.661, -13.673, 7.907], [-3.661, -10.635, 7.907], [-3.661, -7.597, 7.907], [-3.661, -4.559, 7.907], [-3.661, -1.52, 7.907], [-3.661, -16.711, 7.907], [-4.603, -15.192, 8.783], [-4.603, -12.154, 8.783], [-4.603, -9.115, 8.783], [-4.603, -6.077, 8.783], [-4.603, -3.039, 8.783], [-4.603, -0.001, 8.783], [-0.908, -13.672, 9.692], [-0.908, -10.634, 9.692], [-0.908, -7.596, 9.692], [-0.908, -4.557, 9.692], [-0.908, -1.519, 9.692], [-0.908, -16.71, 9.692], [-3.243, -15.197, 10.264], [-3.24, -12.154, 10.262], [-3.243, -9.11, 10.262], [-3.245, -6.071, 10.263], [-3.243, -3.04, 10.262], [-3.244, -0.008, 10.264], [-2.275, -13.675, 11.113], [-2.277, -10.631, 11.11], [-2.281, -7.59, 11.099], [-2.277, -4.554, 11.098], [-2.277, -1.524, 11.1], [-2.281, -16.716, 11.103], [-1.3, -15.217, 11.945], [-1.298, -12.149, 11.942], [-1.301, -9.089, 11.944], [-1.303, -6.063, 11.947], [-1.298, -3.042, 11.954], [-1.303, -0.02, 11.948], [-3.544, -13.681, 12.663], [-3.545, -10.622, 12.662], [-3.543, -7.575, 12.665], [-3.54, -4.55, 12.664], [-3.541, -1.534, 12.666], [-3.544, -16.733, 12.669], [-0.025, -15.215, 13.424], [-0.035, -12.15, 13.429], [-0.022, -9.088, 13.416], [-0.012, -6.055, 13.408], [-0.005, -3.043, 13.425], [-0.015, -0.028, 13.412], [-0.933, -13.704, 14.175], [-0.926, -10.586, 14.187], [-0.909, -7.53, 14.238], [-0.906, -4.54, 14.249], [-0.91, -1.556, 14.248], [-0.916, -16.783, 14.231], [-3.272, -8.313, 16.634], [-5.572, -7.026, 16.59], [-3.276, -10.908, 16.646], [-5.586, -9.629, 16.636], [-3.276, -13.491, 16.646], [-5.592, -12.202, 16.676], [-3.272, -16.081, 16.637], [-5.588, -14.772, 16.648], [-3.268, -18.692, 16.625], [-5.574, -17.367, 16.597], [-3.265, -21.309, 16.626], [-5.564, -19.992, 16.579], [-3.268, -23.927, 16.624], [-5.563, -22.627, 16.578], [-4.055, -9.59, 18.735], [-6.348, -8.29, 18.71], [-4.053, -12.197, 18.749], [-6.358, -10.893, 18.742], [-4.055, -14.803, 18.739], [-6.36, -13.501, 18.746], [-4.055, -17.408, 18.719], [-6.35, -16.105, 18.717], [-4.052, -20.01, 18.71], [-6.342, -18.706, 18.694], [-4.052, -22.613, 18.71], [-6.338, -21.311, 18.689], [-4.054, -6.986, 18.715], [-6.341, -23.918, 18.692], [-3.272, -8.291, 20.905], [-5.575, -6.989, 20.905], [-3.272, -10.896, 20.905], [-5.575, -9.594, 20.905], [-3.272, -13.5, 20.905], [-5.575, -12.198, 20.905], [-3.272, -16.104, 20.905], [-5.575, -14.802, 20.905], [-3.272, -18.708, 20.905], [-5.575, -17.406, 20.905], [-3.272, -21.312, 20.905], [-5.575, -20.01, 20.905], [-3.272, -23.916, 20.905], [-5.575, -22.614, 20.905], [-4.04, -9.594, 23.033], [-6.342, -8.291, 23.033], [-4.04, -12.198, 23.033], [-6.342, -10.896, 23.033], [-4.04, -14.802, 23.033], [-6.342, -13.5, 23.033], [-4.04, -17.406, 23.033], [-6.342, -16.104, 23.033], [-4.04, -20.01, 23.033], [-6.342, -18.708, 23.033], [-4.04, -22.614, 23.033], [-6.342, -21.312, 23.033], [-4.04, -6.989, 23.033], [-6.342, -23.916, 23.033]]}, "structure_relaxed_by_DFT": {"cell_angstrom": [[-4.604, 0.0, 0.0], [0.0, -18.229, 0.0], [0.0, 0.0, 28.533]], "elements": ["F", "F", "F", "F", "F", "F", "Mg", "Mg", "Mg", "Mg", "Mg", "Mg", "F", "F", "F", "F", "F", "F", "F", "F", "F", "F", "F", "F", "Mg", "Mg", "Mg", "Mg", "Mg", "Mg", "F", "F", "F", "F", "F", "F", "F", "F", "F", "F", "F", "F", "Mg", "Mg", "Mg", "Mg", "Mg", "Mg", "F", "F", "F", "F", "F", "F", "F", "F", "F", "F", "F", "F", "Mg", "Mg", "Mg", "Mg", "Mg", "Mg", "F", "F", "F", "F", "F", "F", "Ru", "Ru", "Ru", "Ru", "Ru", "Ru", "Ru", "Ru", "Ru", "Ru", "Ru", "Ru", "Ru", "Ru", "Ru", "Ru", "Ru", "Ru", "Ru", "Ru", "Ru", "Ru", "Ru", "Ru", "Ru", "Ru", "Ru", "Ru", "Ru", "Ru", "Ru", "Ru", "Ru", "Ru", "Ru", "Ru", "Ru", "Ru", "Ru", "Ru", "Ru", "Ru", "Ru", "Ru", "Ru", "Ru", "Ru", "Ru", "Ru", "Ru", "Ru", "Ru", "Ru", "Ru", "Ru", "Ru"], "positions_angstrom": [[-2.977, -15.194, 5.5], [-2.977, -12.156, 5.5], [-2.977, -9.118, 5.5], [-2.977, -6.079, 5.5], [-2.977, -3.041, 5.5], [-2.977, -0.003, 5.5], [-2.367, -13.675, 6.459], [-2.367, -10.637, 6.459], [-2.367, -7.598, 6.459], [-2.367, -4.56, 6.459], [-2.367, -1.522, 6.459], [-2.367, -16.713, 6.459], [-1.298, -15.193, 7.314], [-1.298, -12.155, 7.314], [-1.298, -9.117, 7.314], [-1.298, -6.078, 7.314], [-1.298, -3.04, 7.314], [-1.298, -0.002, 7.314], [-3.661, -13.673, 7.907], [-3.661, -10.635, 7.907], [-3.661, -7.597, 7.907], [-3.661, -4.559, 7.907], [-3.661, -1.52, 7.907], [-3.661, -16.711, 7.907], [-4.603, -15.192, 8.783], [-4.603, -12.154, 8.783], [-4.603, -9.115, 8.783], [-4.603, -6.077, 8.783], [-4.603, -3.039, 8.783], [-4.603, -0.001, 8.783], [-0.908, -13.672, 9.692], [-0.908, -10.634, 9.692], [-0.908, -7.596, 9.692], [-0.908, -4.557, 9.692], [-0.908, -1.519, 9.692], [-0.908, -16.71, 9.692], [-3.228, -15.195, 10.23], [-3.228, -12.152, 10.23], [-3.229, -9.108, 10.23], [-3.23, -6.07, 10.229], [-3.229, -3.039, 10.228], [-3.23, -0.006, 10.229], [-2.283, -13.674, 11.127], [-2.284, -10.629, 11.124], [-2.286, -7.588, 11.117], [-2.284, -4.554, 11.115], [-2.284, -1.523, 11.115], [-2.286, -16.716, 11.118], [-1.311, -15.21, 11.942], [-1.312, -12.148, 11.94], [-1.311, -9.094, 11.941], [-1.31, -6.063, 11.942], [-1.308, -3.04, 11.943], [-1.31, -0.015, 11.942], [-3.581, -13.678, 12.625], [-3.582, -10.621, 12.624], [-3.582, -7.573, 12.626], [-3.58, -4.547, 12.627], [-3.58, -1.532, 12.626], [-3.582, -16.729, 12.626], [-0.033, -15.214, 13.431], [-0.042, -12.147, 13.431], [-0.03, -9.084, 13.426], [-0.025, -6.05, 13.426], [-0.024, -3.041, 13.432], [-0.025, -0.028, 13.424], [-0.942, -13.699, 14.194], [-0.937, -10.586, 14.205], [-0.933, -7.533, 14.237], [-0.943, -4.536, 14.238], [-0.941, -1.549, 14.238], [-0.932, -16.775, 14.235], [-3.264, -8.305, 16.618], [-5.566, -7.023, 16.578], [-3.268, -10.905, 16.624], [-5.577, -9.626, 16.615], [-3.268, -13.496, 16.624], [-5.583, -12.203, 16.649], [-3.265, -16.093, 16.619], [-5.58, -14.777, 16.626], [-3.261, -18.702, 16.613], [-5.569, -17.374, 16.584], [-3.259, -21.313, 16.612], [-5.56, -19.996, 16.569], [-3.26, -23.924, 16.612], [-5.56, -22.627, 16.568], [-4.04, -9.589, 18.708], [-6.354, -8.297, 18.687], [-4.042, -12.199, 18.717], [-6.357, -10.898, 18.707], [-4.04, -14.809, 18.711], [-6.357, -13.501, 18.71], [-4.036, -17.414, 18.7], [-6.355, -16.103, 18.691], [-4.032, -20.014, 18.693], [-6.351, -18.706, 18.676], [-4.032, -22.615, 18.693], [-6.35, -21.314, 18.672], [-4.035, -6.986, 18.697], [-6.351, -23.921, 18.675], [-3.271, -8.293, 20.848], [-5.573, -6.991, 20.848], [-3.271, -10.897, 20.848], [-5.573, -9.595, 20.848], [-3.271, -13.501, 20.848], [-5.573, -12.199, 20.848], [-3.271, -16.105, 20.848], [-5.573, -14.803, 20.848], [-3.271, -18.709, 20.848], [-5.573, -17.407, 20.848], [-3.271, -21.314, 20.848], [-5.573, -20.011, 20.848], [-3.271, -23.918, 20.848], [-5.573, -22.616, 20.848], [-4.038, -9.595, 22.976], [-6.341, -8.293, 22.976], [-4.038, -12.199, 22.976], [-6.341, -10.897, 22.976], [-4.038, -14.803, 22.976], [-6.341, -13.501, 22.976], [-4.038, -17.407, 22.976], [-6.341, -16.105, 22.976], [-4.038, -20.011, 22.976], [-6.341, -18.709, 22.976], [-4.038, -22.616, 22.976], [-6.341, -21.314, 22.976], [-4.038, -6.991, 22.976], [-6.341, -23.918, 22.976]]}, "run_times": ["search of a film's placings with PET-MAD (128 atoms): 63 s on 16 vCPUs (Intel Xeon).", "r²SCAN+rVV10 relaxation of a slab, 5 runs (56 to 128 atoms): 42 to 334 s each on 16 vCPUs (AMD EPYC, Intel Xeon).", "r²SCAN+rVV10 levels of a slab (128 atoms): 138 s on 16 vCPUs (AMD EPYC)."]}